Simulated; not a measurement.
{"fragment": "Ru(Me-amd)2(CO)2", "formula": "RuC10H18N4O2", "covered_by": "Al*, 24 in the cell, or 14.9 a nm²", "abbreviations": {"Me-amd": "N,N'-dimethylacetamidinate, C4H9N2"}, "face": "RuAl(100)", "about": "Part of a network of reactions for the thermal atomic layer deposition of RuAl on itself. The slab was cut from the crystal at rev-vdW-DF2's lattice (a = 2.993 Å), and is 8.8 Å thick, with its lowest 57% of atoms held and Al outermost. In rev-vdW-DF2 it had the lowest surface energy of 8 endings of 5 low-index faces that aren't polar, each in its smallest cell, at chemical potentials midway between those of the film's equilibria with its two neighbouring solids. In rev-vdW-DF2's tests of this slab with Cl, CO and an adatom, a finer k-mesh than the energies' moved an energy of adsorption by up to 0.02 eV (0.9%), a wider cell (where the site was the same) by 0.02 eV (0.9%), and more held layers by 0.02 eV (1.2%), where the percentages are of those energies' mean size.", "method": "Plane-wave PAW DFT in our DFT code. rev-vdW-DF2 made the structures and vibrations, from starts that learned potentials proposed, and r²SCAN+rVV10, optB88-vdW and RPBE are single points on those structures. optB88-vdW is close kin to rev-vdW-DF2, so their agreement shows little. RPBE has no dispersion, so it binds large fragments too weakly, to the slab and to each other. A star marks what is adsorbed. Energies are electronic, with no zero-point energy unless they say so. PET-MAD ran with D3 dispersion. The slab is Al72Ru54, with its lowest 72 atoms held, in a cell of 1.61 nm² by 30 Å, with a dipole correction. Its k-mesh is 2×2 shifted for structures and 3×3 for energies, which are extrapolated from a Gaussian smearing of 0.2 eV. Each energy had a search for lower electronic states. rev-vdW-DF2's also tested for a magnet, and the other methods have spin only where it found one. In a bond or a structure the slab's atoms are marked (s) and the layer's (l), and z is from the slab's highest atom under the layer alone. Atoms count as bonded within 1.22 times the sum of their covalent radii plus 0.1 Å, and hollows of different stacking aren't told apart. Wavenumbers are with the slab held still, so by the reduced mass the stretch of a bond to one of its atoms is too low, by up to about half where that atom is much the lighter. The layer is held still too, so the stretch of a heavy atom's bond to one of its light atoms can be several times too low. The layer serves as the surface. Its atoms stay near their places in the lowest arrangement found in which all touch the slab, and none of the slab's moves by over about 1.8 Å. Each energy is taken against that layer alone. Whatever the equation names is added to the whole layer. Whether such a layer would form, or last at a process's temperature, isn't tested here.", "the_layer_alone_in_rev-vdW-DF2": {"copies_by_their_bonds": {"Al to 4 Al and 1 Ru": 12, "Al to 4 Al": 6, "no bond to the slab": 6}, "contacts_of_bonding_length_between_copies": {"Al–Al": 60}}, "known_errors": ["Against 9 binding energies of H, O and small molecules on Ru, Rh and Ir, derived from measurements, the mean absolute error was 0.33 eV (29% of the mean size) in rev-vdW-DF2, 0.49 (43%) in r²SCAN+rVV10, 0.33 (29%) in optB88-vdW and 0.29 (25%) in RPBE. In rev-vdW-DF2, all of them were too strong. RPBE's error is mostly that of NH₃ and two alkanes, which it binds too weakly or not at all. In rev-vdW-DF2, 7 differences between them of over 0.2 eV (0.61 on average) were 25% off, and 100% had the right sign. So rev-vdW-DF2 missed our pass mark (0.2 eV and 25%, with differences under 50% off and 85% right in sign). Trends between faces are barely tested. No measured case had a halogen, a precursor or a large ligand, or was on Mo or a compound.", "In all 26 whole reactions that were checked against tabulated enthalpies (of metal halides, carbonyls and RuO₄), all four methods put the way from the gaseous precursor to the film too far uphill, by a mean 1.6 to 1.9 eV a molecule (47% to 57% of the mean size). Their spread doesn't show this error, and how it's shared among the steps is unknown.", "That check is of clean faces. Among spectators only two values were checked, water's binding among O on Ru and CO's barrier to burning among O on Rh (with 0.44 of a layer, against the measured 0.5), and the mean absolute error was 0.18 eV (20% of the mean size) in rev-vdW-DF2, 0.33 (37%) in r²SCAN+rVV10, 0.18 (21%) in optB88-vdW and 0.27 (30%) in RPBE. These are too few for a pass.", "A lower arrangement may exist. A fragment that is no step's reactant has seldom had such a start.", "Of 161 random states and tops on covered faces, a search twice as long from another seed found one lower by over 0.1 eV for 29 (18%), by 1.12 eV at most, and only a higher one for 25. It found one for 1 of the 2 that had none.", "In 14 random cases with no spin in the narrower cells, VASP's r²SCAN+rVV10 gave the saddles' heights over their two ends within 0.008 eV of this program's on average (1.0% of their mean size), and 0.04 eV at worst."], "search": "The learned potential PET-MAD relaxed 112 starts, and then 96 changes to the lowest. The starts brought the free molecule down onto the layer, and as that could bond its centre to the surface, 72 more were docked. Another learned potential relaxed the lowest again, with more starts. DFT relaxed 4 of the proposed structures.", "reaction": "Ru(Me-amd)2(CO)2(g) → Ru(Me-amd)2(CO)2*", "its_energy_eV": {"covered": {"rev-vdW-DF2": -2.23, "r²SCAN+rVV10": -2.51, "optB88-vdW": -2.53, "RPBE": 0.13, "range": "2.66 eV, 144% of their mean size (0.30 eV without RPBE)", "signs": "differ, but only by RPBE's"}, "clean": {"rev-vdW-DF2": -2.19, "r²SCAN+rVV10": -2.23, "optB88-vdW": -2.43, "RPBE": -0.07}}, "rise_from_the_clean_face_eV": {"rev-vdW-DF2": -0.04, "r²SCAN+rVV10": -0.28, "optB88-vdW": -0.1, "RPBE": 0.2, "range": "0.48 eV, 310% of their mean size (0.24 eV without RPBE)", "signs": "differ, but only by RPBE's"}, "in_rev-vdW-DF2": {"bonded": "Ru to 2 Al; N to 1 Al (×2); C to 3 Al; O to 2 Al", "bonded_on_the_clean_face": "Ru to 1 Al; N to 1 Al; O to 1 Al (×2); C to 1 Al", "bonds_to_the_slab_Å": {"Ru1–Al(l)": [2.86, 2.99], "N12–Al(l)": [2.0], "N27–Al(l)": [1.99], "C32–Al(l)": [2.0, 2.07, 2.09], "O33–Al(l)": [1.83, 1.88]}, "own_bonds_Å": {"Ru1–N6": 2.09, "C2–N6": 1.44, "N6–C7": 1.29, "C7–C8": 1.49, "Ru1–N12": 2.17, "C7–N12": 1.42, "N12–C13": 1.47, "Ru1–N21": 2.09, "C17–N21": 1.44, "N21–C22": 1.29, "C22–C23": 1.49, "Ru1–N27": 2.21, "C22–N27": 1.41, "N27–C28": 1.47, "Ru1–C32": 2.17, "C32–O33": 1.53, "Ru1–C34": 1.88, "C34–O35": 1.17}, "bader_charge_e": -3.27, "bader_charges_e": {"Ru1": 0.98, "C2": 0.35, "N6": -1.13, "C7": 0.97, "C8": 0.01, "N12": -1.25, "C13": 0.32, "C17": 0.34, "N21": -1.15, "C22": 0.97, "C23": 0.0, "N27": -1.27, "C28": 0.32, "C32": -1.43, "O33": -1.39, "C34": 0.82, "O35": -1.15}, "work_function_eV": {"the_layer_alone": 4.27, "with_it": 3.55}, "structure_Å": "Ru1 0.00 0.00 5.84; C2 1.38 -2.93 6.21; H3 1.06 -3.33 5.23; H4 2.35 -3.38 6.47; H5 0.63 -3.22 6.96; N6 1.43 -1.49 6.12; C7 2.49 -0.77 5.98; C8 3.93 -1.19 5.96; H9 4.55 -0.47 6.52; H10 4.29 -1.20 4.92; H11 4.07 -2.19 6.39; N12 2.09 0.56 5.69; C13 2.69 1.62 6.52; H14 2.53 1.41 7.59; H15 3.78 1.72 6.32; H16 2.22 2.57 6.26; C17 -1.30 2.93 5.28; H18 -2.26 3.40 5.02; H19 -0.95 3.34 6.25; H20 -0.56 3.20 4.52; N21 -1.39 1.49 5.38; C22 -2.46 0.77 5.36; C23 -3.88 1.23 5.32; H24 -3.98 2.22 4.85; H25 -4.50 0.52 4.75; H26 -4.29 1.30 6.34; N27 -2.10 -0.59 5.48; C28 -2.96 -1.40 6.36; H29 -2.53 -2.40 6.44; H30 -3.98 -1.50 5.96; H31 -3.01 -0.95 7.37; C32 0.20 -0.32 3.71; O33 1.56 -0.97 3.41; C34 -0.21 0.24 7.69; O35 -0.33 0.37 8.85; Al(l) 1.93 0.85 3.72; Al(l) -1.40 -1.52 3.87; Al(l) -0.47 0.57 1.96; Al(l) 1.71 -1.71 1.75"}, "notes": ["Ru(Me-amd)2(CO)2* is bound differently on the clean face (Ru to 1 Al; N to 1 Al; O to 1 Al (×2); C to 1 Al), so the two faces' values are of unlike states."], "doubts": ["Some of these results are doubtful; see the notes after them."], "notes_on_the_results": {"doubts": ["Ru(Me-amd)2(CO)2* moves an atom of the slab or the layer by 1.14 Å, so it doesn't simply lie on the face as that was cut.", "The layer itself may not last. In rev-vdW-DF2 a structure of it in which a copy rose out of contact with the slab lay 0.27 eV lower, and was set aside."]}, "run_times": ["a search for a fragment's layers with the learned potential PET-MAD (162 atoms): 1,801 s on 16 vCPUs (AMD EPYC).", "anneals by molecular dynamics, and relaxations with a learned potential, and not DFT (150 atoms): 136 s on one shared H100.", "relaxations with a learned potential, and not DFT, 2 runs (150 to 185 atoms): 1 to 67 s each on one shared H100.", "rev-vdW-DF2 relaxation of a slab in our DFT code, 9 runs (150 to 185 atoms): 68 to 1,232 s each on 16 vCPUs (AMD EPYC, Intel Xeon).", "rev-vdW-DF2 single point on a slab in our DFT code, with a search for lower electronic states, 3 runs (150 atoms): 82 to 552 s each on 16 vCPUs (AMD EPYC, Intel Xeon).", "a search for a fragment's poses with the learned potential PET-MAD (185 atoms): 2,981 s on 16 vCPUs (AMD EPYC).", "r²SCAN+rVV10 single point on a slab in our DFT code, with a search for lower electronic states, 2 runs (150 to 185 atoms): 378 to 655 s each on 16 vCPUs (AMD EPYC, Intel Xeon).", "optB88-vdW single point on a slab in our DFT code, with a search for lower electronic states, 2 runs (150 to 185 atoms): 132 to 169 s each on 16 vCPUs (AMD EPYC).", "RPBE single point on a slab in our DFT code, with a search for lower electronic states, 2 runs (150 to 185 atoms): 90 to 146 s each on 16 vCPUs (AMD EPYC, Intel Xeon).", "a run of our DFT code that needed more memory (185 atoms): 1,296 s on 16 vCPUs (Intel Xeon).", "rev-vdW-DF2 single point on a slab in our DFT code, with a search for lower electronic states (185 atoms): 328 s on 32 vCPUs (AMD EPYC).", "rev-vdW-DF2 force constants of an adsorbate by finite differences in our DFT code, 6 runs (185 atoms): 1,395 to 3,122 s each on 16 vCPUs (AMD EPYC, Intel Xeon)."]}